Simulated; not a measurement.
{"formula": "C4H4CdCl2N6", "space_group": "C2/c", "property": "refractive index and optical absorption", "method": {"name": "r²SCAN+rVV10 by independent particles, moved to HSE06's gap, without excitons, local fields, phonons or spin–orbit coupling", "program": "dft", "known_error": "In our tests on 54 crystals with direct gaps over 1.2 eV, it missed the refractive index measured below the gap by 3% on average, while Abbe numbers were about a quarter too high, and absorption near the edge was often only half the measured."}, "notes": ["Local fields would lower the index and the absorption most for light polarised perpendicular to its layers. In our tests on four layered semiconductors, that index less the one within the layers was 0.2 to 0.6 too high, so a large birefringence may be half the real one, and a small one many times too small or of the wrong sign.", "The onsets rest on HSE06's gap, which is too narrow in such halides, and leave out excitons, which lower a real edge and so take back part of that error. In our tests on five, that gap lay from 1.5 eV under the measured edge of absorption to 0.3 above it.", "The remaining notes are on the crystal's structure and ground state.", "The gap in r²SCAN+rVV10 is typically 20 to 30% too narrow, by our tests."], "structure": {"cell": {"a": 21.226, "b": 6.269, "c": 13.73, "beta": 105.35}, "sites": [["Cd", "8f", 0.0007, 0.3386, 0.3932], ["C", "8f", 0.1141, 0.0198, 0.7204], ["C", "8f", 0.1216, 0.0088, 0.3825], ["C", "8f", 0.1797, 0.4693, 0.8125], ["C", "8f", 0.2447, 0.2619, 0.1172], ["N", "8f", 0.0744, 0.1303, 0.2328], ["N", "8f", 0.0794, 0.1485, 0.3343], ["N", "8f", 0.1452, 0.0977, 0.8132], ["N", "8f", 0.1906, 0.2576, 0.8337], ["N", "8f", 0.2181, 0.073, 0.1081], ["N", "8f", 0.2341, 0.4261, 0.3466], ["H", "8f", 0.1214, 0.0769, 0.6502], ["H", "8f", 0.1372, 0.0207, 0.963], ["H", "8f", 0.1323, 0.47, 0.2728], ["H", "8f", 0.221, 0.4122, 0.092], ["Cl", "4a", 0, 0, 0], ["Cl", "4e", 0, 0.6125, 0.25], ["Cl", "8f", 0.0932, 0.4967, 0.5409]], "relaxed_in": "r²SCAN+rVV10", "starting_structure": "a measured one from the Crystallography Open Database"}, "values": {"refractive_index_at_long_wavelengths": 1.73, "electronic_permittivity": 3.0, "refractive_index_at_589_nm": 1.76, "refractive_index_at_589_nm_by_polarisation": {"at 23° from c": 1.7, "along b": 1.78, "at 39° from a": 1.79}, "birefringence_at_long_wavelengths": 0.086, "birefringence_at_589_nm": 0.09, "abbe_number": 40, "onset_of_direct_absorption_at_1_per_μm_eV": 5.69, "onset_above_band_gap_eV": 0.23, "onset_of_direct_absorption_at_10_per_μm_eV": 6.21, "direct_absorption_at_589_nm_per_μm": 0, "efficiency_of_an_ideal_solar_cell_0.5_μm_thick_by_direct_absorption_percent": 0.0}, "ground_state": {"method": "r²SCAN+rVV10", "program": "dft", "energy_above_hull_meV_per_atom": 323, "magnetic_order": "none"}, "notes_on_the_results": {"notes": ["Every transition is moved up by 1.03 eV, which makes the least direct gap 5.46 eV, as in HSE06. That is also its band gap.", "The transition across r²SCAN+rVV10's least direct gap, at Γ, is forbidden or nearly so: its Kane energy 2|p|²/m is under 0.01 eV. The first transition at that point whose mean Kane energy is 1 eV or more lies 0.99 eV higher.", "Some polarisation reaches 1 per μm at 5.66 eV, and at 5.94 eV all of them do, a spread of 0.29 eV. The first polarisation lies nearly perpendicular to the ab plane and the last nearly perpendicular to the bc plane, 76° apart.", "Up to 12 eV, the mean ε₂, smoothed by 0.1 eV, has peaks of 4.1 at 7.6 eV and 2.6 at 9.0 eV."]}, "run_times": {"this_property": ["HSE06 single point with band energies (68 atoms, 9 k-points, bands at 5 k-points): 37 s on 32 vCPUs (AMD EPYC).", "r²SCAN+rVV10 single point with independent-particle optics (68 atoms, 25 k-points, 361 bands, k·p interpolation between the k-points): 81 s on 16 vCPUs (AMD EPYC).", "r²SCAN+rVV10 single point with independent-particle optics (68 atoms, 25 k-points, 1 k-point for the optics, 113 empty bands): 47 s on 16 vCPUs (AMD EPYC).", "Together these used 54 vCPU-minutes."]}}